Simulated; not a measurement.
{"formula": "YTiP2", "space_group": "R-3m", "property": "plasma frequency and Fermi velocity", "method": {"name": "r²SCAN", "program": "The DFT code and BoltzTraP2 26.3.1", "known_error": "In our tests on 28 metals, its plasma frequencies missed the measured ones by 13% in the median and were mostly too high, most of all in the magnets Fe and FeSn, at 1.7 and 2.6 times the measured."}, "notes": ["BoltzTraP2 interpolated the bands from 1064 irreducible k-points. The sums over the Fermi surface are at 300 K, without spin–orbit coupling. The plasma frequency is Drude's, unscreened. All electrons are taken to have one mean free path λ, which isn't calculated. Correlations that make electrons heavier are left out.", "These are the figures of the magnetic order that is given, and can change much with that order."], "caution": "The crystal's structure or ground state is in some doubt; see the notes after the results.", "structure": {"cell": {"a": 3.75, "c": 18.511}, "sites": [["Y", "3a", 0, 0, 0], ["Ti", "3b", 0, 0, 0.5], ["P", "6c", 0, 0, 0.2398]], "relaxed_in": "r²SCAN", "starting_structure": "a calculated one from the Alexandria database"}, "values": {"plasma_frequency_eV": 3.61, "rms_fermi_velocity_1e5_m_per_s": 4.34, "resistivity_times_mean_free_path_1e-16_ohm_m2": 17.8, "lowest_plasma_frequency_eV": 3.57, "highest_plasma_frequency_eV": 3.68, "resistivity_times_mean_free_path_along_best_axis_1e-16_ohm_m2": 17.3, "resistivity_times_mean_free_path_along_worst_axis_1e-16_ohm_m2": 18.1}, "ground_state": {"method": "r²SCAN", "program": "dft", "energy_above_hull_meV_per_atom": 108, "magnetic_order": "antiferromagnetic", "kind_of_order_is_decided_in_this_method": false}, "notes_on_the_results": {"notes": ["The plasma frequency is 3.57 eV in the ab plane and 3.68 along c, with a root mean square of 3.61. On their own k-mesh, these sums have 0.50 states per eV and atom at the Fermi level.", "The resistivity times λ is 18.1 × 10⁻¹⁶ Ω m² in the ab plane and 17.3 along c, with a harmonic mean of 17.8.", "The remaining notes are on the crystal's structure and ground state.", "The magnetic order is undecided, since the lowest states are too close to rank with confidence. Only some starts reach its moments, and DFT often gives such a metal moments that the real one lacks, so this one's may not be real."]}, "run_times": {"this_property": ["r²SCAN single point with band energies, 7 runs (8 atoms, 1,568 k-points, spin-polarised): from 11 s (bands at 72 k-points) to 31 s (bands at 320 k-points) on 16 vCPUs (AMD EPYC), summing to 2.5 min.", "BoltzTraP2, band interpolation and Boltzmann transport, 4 runs (8 atoms, 16 bands): from 7 s (72 irreducible k-points) to 17 s (1,064 irreducible k-points) on 4 vCPUs (Intel Xeon), summing to 38 s.", "Together these used 42 vCPU-minutes."]}}